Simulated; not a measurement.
{"material": "amorphous SiO₂/largely crystalline HfO₂ with an oxide layer of 50% Lu and 50% Pa", "family": "dipole layers between amorphous silica and largely crystalline hafnia", "design": {"dopant": "Lu", "codopant": "Pa", "share": 50}, "added_cations_1e14_per_cm2": {"Lu": 3.63, "Pa": 3.63}, "method": "Learned potentials made this structure. NEP89 quenched the two films, and PET-MAD relaxed them, and then, with every mass set to 25 u, melted the middle of the stack at 5000 K, held it at 3200 K for 4.5 ps, cooled it to 1400 K in 9 ps and then to 100 K, and relaxed it. r²SCAN at 500 eV (PAW, Γ point, dipole correction) then relaxed it for up to 12 steps, towards 0.12 eV/Å. Atoms tagged 0 stayed where the potentials put them, and those tagged 2 moved as one body. The undoped stacks' and crystalline oxides' values were calculated beforehand in the DFT code, with the same PAW files. A threshold shift is the vacuum step of a blank, which is the same stack with a layer of HfO₂, less this stack's.", "check_against_measurements": "This method missed its check: for six elements, differences between mean shifts were 0.32 V off, where 0.25 was allowed and predicting no change gives 0.44. That supports a large change's direction, and not its size. The other quantities are unchecked. No measured shift was compared for Lu. No measured shift was compared for Pa.", "limits": "There is no silicon channel, gate metal or fixed charge, and the layer was put at the interface by hand. The potentials have no explicit long-range electrostatics. PET-MAD's energies favour large dipoles more than r²SCAN's do, so it probably exaggerates differences between layers. The slab's free faces can set its gap. The melt's height is fixed by an assumed volume for each oxide, which the added thickness mostly repeats.", "note": "This is one small glass. Its step scatters from glass to glass by 0.6 to 1.2 V, depending on the layer, so only the mean of many is a prediction. A state's shares are as the DFT code divides it among the atoms, and another division would give other shares.", "zero_of_the_shifts": "The blank only adds HfO₂ to HfO₂, which should shift nothing, yet its vacuum step lies 0.26 ± 0.05 V from that of the stack with no layer, for an unknown cause. So the zero of these shifts is unsure by about that much, and those from the blank were mostly more negative than the measured ones.", "threshold_shift_of_all_cells_V": {"mean": 0.011, "standard_error": 0.061, "cells": 128, "mean_from_the_stack_with_no_layer": 0.276}, "r2SCAN": {"vacuum_step_hafnia_less_silica_eV": -1.3, "slab_gap_eV": 2.758, "highest_filled_state_shares": {"O": 0.95, "Si": 0.0, "Hf": 0.04, "Lu": 0.0, "Pa": 0.0}, "lowest_empty_state_shares": {"O": 0.11, "Si": 0.01, "Hf": 0.0, "Lu": 0.0, "Pa": 0.89}, "threshold_shift_V": -0.345, "largest_force_left_eV_per_angstrom": 0.093, "dopants": {"Lu": {"effective_coordination_number": 5.74, "oxygen_bond_angstrom": 2.207, "share_of_its_oxygens_on_Si": 0.36, "share_of_its_oxygens_on_Hf": 0.68}, "Pa": {"effective_coordination_number": 5.45, "oxygen_bond_angstrom": 2.181, "share_of_its_oxygens_on_Si": 0.68, "share_of_its_oxygens_on_Hf": 0.36}}, "Si_O_Si_bridges": 38, "oxygens_on_one_Si": 20, "O_O_bonds": 0}, "structure_from_the_learned_potentials": {"cell_angstrom": [10.5, 10.5, 30.0], "elements": "O O O O O O Si Si Si O O O Si O Si Si Si Si O O O O O Si O O O Si O O Si O O O Si O O O Si O O Si O O O O O Si Si O Si O O O O O Si O O Si O Si O Si Si Si O O Si O O O O Hf Hf O Hf Hf O O Hf O O O Hf O O O O O O O Hf O Hf O O O O O Hf Hf O O O Hf Hf Hf O Hf O Hf O O O Hf O Hf O O O O O Hf O O O O O Hf O O Hf O Hf O O O Hf O O Hf Hf O O Lu O Pa O O O O O Lu Lu O Pa O Pa O Lu Pa O O O O O O", "tags": "110011000000110100011000011101011011011011000001000010111000010101010111122221121222212121222121212221222112111121121212212111122212111111112212111111111111111111111111", "positions_angstrom": [[3.059, 7.02, 11.152], [2.877, 4.592, 10.256], [2.245, 6.961, 6.244], [9.739, 0.756, 5.457], [4.009, 3.009, 14.384], [6.215, 10.15, 10.815], [4.377, 3.445, 7.025], [8.325, 4.834, 6.806], [2.793, 5.748, 7.172], [3.972, 4.904, 6.393], [1.731, 2.239, 9.095], [9.006, 8.667, 5.785], [2.702, 2.732, 13.436], [1.743, 3.975, 13.827], [6.05, 4.673, 9.033], [7.159, 4.497, 11.605], [5.438, 9.182, 6.862], [8.047, 7.608, 6.582], [8.058, 1.578, 7.228], [2.622, 2.475, 11.749], [1.867, 2.68, 16.786], [2.16, 9.079, 7.994], [0.265, 2.458, 7.034], [9.608, 6.411, 8.816], [4.755, 3.789, 8.586], [7.07, 4.048, 10.053], [2.337, 1.221, 13.851], [6.468, 10.428, 12.363], [3.973, 8.956, 6.186], [9.3, 9.698, 13.944], [6.451, 1.424, 7.106], [8.57, 3.701, 11.875], [9.168, 3.854, 16.829], [10.213, 9.863, 7.664], [2.165, 7.521, 12.463], [0.519, 3.769, 10.954], [1.187, 9.284, 5.587], [5.271, 5.838, 9.93], [9.234, 10.5, 12.468], [9.506, 5.06, 7.918], [9.569, 5.891, 10.407], [0.838, 1.45, 16.884], [5.422, 9.258, 8.505], [1.712, 4.614, 7.644], [3.032, 2.526, 6.912], [6.487, 8.022, 6.455], [5.645, 2.652, 6.394], [3.638, 6.02, 10.004], [9.346, 2.083, 6.368], [3.34, 6.514, 8.485], [2.411, 8.58, 6.459], [6.914, 4.845, 7.652], [7.344, 6.068, 11.943], [8.411, 7.38, 8.191], [0.78, 9.561, 10.071], [5.929, 3.853, 12.407], [1.977, 3.285, 10.459], [0.404, 7.352, 8.588], [8.251, 6.157, 5.869], [1.647, 2.975, 7.666], [6.047, 0.08, 6.302], [1.943, 5.357, 14.74], [5.942, 1.275, 8.639], [9.842, 4.653, 11.574], [10.173, 9.781, 6.043], [5.284, 0.033, 9.52], [8.738, 3.546, 5.884], [3.824, 0.309, 10.065], [0.667, 8.96, 8.608], [0.201, 0.616, 12.371], [2.461, 6.498, 13.698], [0.131, 1.313, 18.376], [2.332, 6.786, 20.406], [2.085, 4.347, 23.01], [9.082, 4.341, 23.016], [0.334, 0.206, 22.719], [0.339, 6.931, 24.112], [0.376, 7.902, 20.396], [5.575, 9.388, 20.89], [7.337, 5.456, 22.732], [9.048, 10.4, 19.058], [7.337, 0.207, 22.726], [5.588, 5.787, 24.543], [0.318, 2.928, 22.528], [3.835, 1.678, 24.112], [5.993, 9.754, 16.778], [2.084, 0.538, 24.529], [5.7, 1.46, 20.383], [5.582, 2.975, 24.496], [3.969, 9.197, 18.854], [2.094, 8.231, 24.475], [3.853, 8.18, 22.523], [0.33, 1.679, 24.111], [0.29, 9.156, 18.834], [3.844, 6.933, 24.111], [2.163, 4.106, 20.917], [9.089, 8.228, 24.489], [3.046, 5.112, 15.93], [2.09, 5.791, 24.535], [2.077, 2.977, 24.478], [5.589, 9.592, 23.007], [2.01, 5.169, 19.26], [9.085, 0.533, 24.536], [3.838, 0.207, 22.717], [5.594, 8.229, 24.486], [7.287, 2.784, 20.424], [5.606, 10.486, 18.906], [5.588, 4.342, 23.019], [7.338, 9.229, 19.035], [3.981, 2.696, 20.29], [7.54, 4.025, 14.837], [3.681, 3.406, 16.706], [5.58, 0.532, 24.534], [4.037, 1.399, 18.548], [2.045, 9.277, 20.857], [7.333, 1.679, 24.118], [8.965, 6.843, 20.184], [9.084, 9.592, 23.009], [2.092, 1.642, 20.382], [9.092, 5.785, 24.54], [3.843, 2.928, 22.53], [9.058, 4.009, 20.878], [3.841, 5.455, 22.727], [7.549, 2.73, 17.022], [0.554, 7.628, 12.251], [1.799, 0.089, 16.795], [7.445, 1.203, 18.362], [9.076, 2.976, 24.494], [7.331, 2.926, 22.533], [2.087, 9.597, 23.003], [9.058, 1.47, 20.415], [0.335, 5.453, 22.726], [3.99, 8.005, 20.466], [5.364, 0.9, 13.064], [0.273, 2.59, 20.43], [7.347, 3.855, 18.731], [0.914, 8.378, 15.327], [5.601, 6.882, 20.155], [7.273, 7.888, 20.49], [5.566, 3.924, 20.914], [0.333, 8.178, 22.526], [7.341, 6.933, 24.118], [9.082, 5.328, 15.39], [7.343, 8.177, 22.528], [0.571, 6.54, 18.677], [10.38, 7.82, 17.067], [10.424, 1.264, 15.577], [1.115, 10.165, 14.549], [9.198, 9.314, 20.862], [5.638, 3.014, 16.447], [9.904, 5.423, 13.01], [7.426, 1.255, 15.423], [7.854, 0.898, 12.515], [2.134, 0.069, 11.213], [2.246, 0.011, 18.985], [8.778, 6.431, 17.046], [6.247, 2.57, 14.059], [6.685, 9.172, 13.38], [8.918, 7.449, 12.533], [0.548, 5.71, 15.496], [9.137, 5.138, 18.791], [7.484, 9.497, 15.498], [8.406, 7.181, 14.616], [9.012, 9.545, 16.968], [2.527, 9.088, 12.788], [3.631, 4.104, 18.638], [8.834, 9.286, 11.461], [0.44, 3.961, 19.002]]}, "structure_after_r2SCAN": {"cell_angstrom": [10.5, 10.5, 30.0], "elements": "O O O O O O Si Si Si O O O Si O Si Si Si Si O O O O O Si O O O Si O O Si O O O Si O O O Si O O Si O O O O O Si Si O Si O O O O O Si O O Si O Si O Si Si Si O O Si O O O O Hf Hf O Hf Hf O O Hf O O O Hf O O O O O O O Hf O Hf O O O O O Hf Hf O O O Hf Hf Hf O Hf O Hf O O O Hf O Hf O O O O O Hf O O O O O Hf O O Hf O Hf O O O Hf O O Hf Hf O O Lu O Pa O O O O O Lu Lu O Pa O Pa O Lu Pa O O O O O O", "tags": "110011000000110100011000011101011011011011000001000010111000010101010111122221121222212121222121212221222112111121121212212111122212111111112212111111111111111111111111", "positions_angstrom": [[3.136, 7.051, 11.08], [2.942, 4.597, 10.257], [2.245, 6.961, 6.244], [9.739, 0.756, 5.457], [4.256, 2.758, 14.217], [6.305, 10.02, 10.734], [4.377, 3.445, 7.025], [8.325, 4.834, 6.806], [2.793, 5.748, 7.172], [3.972, 4.904, 6.393], [1.731, 2.239, 9.095], [9.006, 8.667, 5.785], [2.896, 2.555, 13.319], [1.989, 3.824, 13.752], [6.05, 4.673, 9.033], [7.24, 4.357, 11.563], [5.438, 9.182, 6.862], [8.047, 7.608, 6.582], [8.058, 1.578, 7.228], [2.781, 2.422, 11.643], [2.278, 2.518, 16.603], [2.16, 9.079, 7.994], [0.265, 2.458, 7.034], [9.608, 6.411, 8.816], [4.755, 3.789, 8.586], [7.067, 3.979, 10.01], [2.486, 1.04, 13.646], [6.631, 10.166, 12.276], [3.973, 8.956, 6.186], [9.514, 9.522, 13.736], [6.451, 1.424, 7.106], [8.664, 3.559, 11.737], [9.642, 3.545, 16.524], [10.213, 9.863, 7.664], [2.248, 7.422, 12.409], [0.632, 3.741, 10.953], [1.187, 9.284, 5.587], [5.323, 5.858, 9.914], [9.382, 10.391, 12.287], [9.506, 5.06, 7.918], [9.605, 5.853, 10.405], [1.249, 1.293, 16.71], [5.422, 9.258, 8.505], [1.712, 4.614, 7.644], [3.032, 2.526, 6.912], [6.487, 8.022, 6.455], [5.645, 2.652, 6.394], [3.69, 6.018, 9.974], [9.346, 2.083, 6.368], [3.34, 6.514, 8.485], [2.411, 8.58, 6.459], [6.914, 4.845, 7.652], [7.44, 5.913, 11.946], [8.411, 7.38, 8.191], [0.818, 9.562, 10.062], [6.072, 3.641, 12.389], [2.074, 3.267, 10.424], [0.404, 7.352, 8.588], [8.251, 6.157, 5.869], [1.647, 2.975, 7.666], [6.047, 0.08, 6.302], [2.252, 5.214, 14.615], [5.942, 1.275, 8.639], [9.908, 4.562, 11.522], [10.173, 9.781, 6.043], [5.335, 0.019, 9.51], [8.738, 3.546, 5.884], [3.908, 0.326, 10.094], [0.667, 8.96, 8.608], [0.281, 0.627, 12.266], [2.708, 6.346, 13.547], [0.601, 1.005, 18.189], [2.856, 6.346, 20.09], [2.614, 3.864, 22.688], [9.611, 3.858, 22.694], [0.862, -0.278, 22.396], [0.867, 6.447, 23.789], [0.906, 7.5, 20.071], [6.101, 8.928, 20.568], [7.865, 4.973, 22.409], [9.539, 10.014, 18.779], [7.865, -0.276, 22.403], [6.116, 5.304, 24.22], [0.846, 2.444, 22.205], [4.363, 1.194, 23.789], [6.286, 9.503, 16.583], [2.612, 0.054, 24.206], [6.212, 1.026, 20.11], [6.111, 2.492, 24.173], [4.452, 8.765, 18.563], [2.622, 7.747, 24.152], [4.381, 7.696, 22.201], [0.858, 1.196, 23.788], [0.78, 8.785, 18.502], [4.372, 6.45, 23.788], [2.695, 3.664, 20.592], [9.618, 7.745, 24.166], [3.401, 4.955, 15.758], [2.618, 5.308, 24.212], [2.606, 2.494, 24.155], [6.117, 9.109, 22.684], [2.504, 4.746, 18.952], [9.614, 0.049, 24.214], [4.367, -0.276, 22.394], [6.122, 7.746, 24.164], [7.793, 2.338, 20.109], [6.065, 10.07, 18.65], [6.117, 3.858, 22.697], [7.851, 8.827, 18.681], [4.481, 2.278, 19.99], [7.874, 3.693, 14.688], [4.098, 3.198, 16.396], [6.109, 0.049, 24.212], [4.514, 0.962, 18.305], [2.552, 8.831, 20.529], [7.861, 1.196, 23.796], [9.484, 6.428, 19.906], [9.613, 9.108, 22.687], [2.581, 1.204, 20.087], [9.62, 5.302, 24.218], [4.371, 2.445, 22.208], [9.556, 3.566, 20.558], [4.369, 4.971, 22.404], [8.022, 2.401, 16.728], [0.632, 7.438, 12.235], [2.187, -0.055, 16.486], [7.969, 0.852, 18.069], [9.605, 2.492, 24.172], [7.859, 2.442, 22.211], [2.615, 9.113, 22.681], [9.543, 1.023, 20.173], [0.864, 4.97, 22.403], [4.518, 7.538, 20.144], [5.554, 0.547, 13.109], [0.769, 2.159, 20.128], [7.828, 3.469, 18.429], [1.387, 8.19, 15.162], [6.138, 6.454, 19.784], [7.794, 7.468, 20.152], [6.083, 3.483, 20.595], [0.861, 7.695, 22.203], [7.87, 6.449, 23.795], [9.38, 5.046, 15.167], [7.871, 7.694, 22.206], [1.07, 6.153, 18.37], [10.807, 7.406, 16.783], [10.71, 1.153, 15.49], [1.242, 9.993, 14.441], [9.705, 8.881, 20.537], [6.031, 2.668, 16.176], [9.958, 5.268, 12.982], [7.751, 0.907, 15.176], [7.961, 0.729, 12.386], [2.205, 0.058, 11.193], [2.738, -0.399, 18.674], [9.113, 6.095, 16.848], [6.51, 2.272, 13.924], [7.014, 8.856, 13.172], [8.982, 7.369, 12.447], [0.856, 5.564, 15.369], [9.621, 4.737, 18.539], [7.818, 9.2, 15.392], [8.686, 7.08, 14.529], [9.512, 9.241, 16.612], [2.562, 8.999, 12.722], [4.155, 3.732, 18.352], [8.988, 9.157, 11.296], [0.923, 3.576, 18.733]]}, "run_times": ["melt and quench of 2 cells with the learned potential PET-MAD, 64 runs (168 atoms): 2,762 to 5,632 s each on 4 vCPUs (AMD EPYC, Intel Xeon).", "r²SCAN relaxation, 128 runs (168 atoms): 359 to 2,607 s each on 16 vCPUs (AMD EPYC, Intel Xeon).", "HSE06 single point, 4 runs (168 atoms): 468 to 1,078 s each on 16 vCPUs (AMD EPYC, Intel Xeon)."]}